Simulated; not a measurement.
{"title": "NH₃(g) → NH₂* + H*, at two bonded surface atoms (bare Ga and bare N) on GaN(10-10)", "sort": "dissociative adsorption", "process": "epitaxy on GaN from the vapour, or its doping, pretreatment or contamination", "equation": "NH₃(g) → NH₂* + H*", "surface": "GaN(10-10): the unreconstructed m-plane. It is clean. The site is two bonded surface atoms (Ga and N), which are bare. In the equation, * marks a group on the surface.", "molecules": ["ammonia"], "series": [{"series": "dissociative adsorption, as the reaction changes (crystal: GaN; face: (10-10); cover of the other sites: none; at two bonded surface atoms (bare Ga and bare N))", "what_changes": "the reaction", "here": "NH₃(g) → NH₂* + H*"}, {"series": "dissociative adsorption, as the face changes (reaction: NH₃(g) → NH₂* + H*; crystal: GaN; cover of the other sites: none)", "what_changes": "the face", "here": "(10-10), at two bonded surface atoms (bare Ga and bare N)"}, {"series": "dissociative adsorption, as the crystal changes (reaction: NH₃(g) → NH₂* + H*; face: (10-10); cover of the other sites: none; site: two bonded surface atoms)", "what_changes": "the crystal", "here": "GaN, at two bonded surface atoms (bare Ga and bare N)"}, {"series": "dissociative adsorption, as the site changes (reaction: NH₃(g) → NH₂* + H*; crystal: GaN; face: (10-10); cover of the other sites: none)", "what_changes": "the site", "here": "at two bonded surface atoms (bare Ga and bare N)"}, {"series": "dissociative adsorption, as the site's atoms change (reaction: NH₃(g) → NH₂* + H*; crystal: GaN; face: (10-10); cover of the other sites: none; site: two bonded surface atoms)", "what_changes": "the site's atoms", "here": "at two bonded surface atoms (bare Ga and bare N)"}, {"series": "dissociative adsorption, as the strain changes (reaction: NH₃(g) → NH₂* + H*; crystal: GaN; face: (10-10); cover of the other sites: none; at two bonded surface atoms (bare Ga and bare N))", "what_changes": "the strain", "here": "none"}, {"series": "dissociative adsorption, as a guest atom changes (reaction: NH₃(g) → NH₂* + H*; crystal: GaN; face: (10-10); cover of the other sites: none; at two bonded surface atoms (bare Ga and bare N))", "what_changes": "a guest atom", "here": "none"}], "method": {"slab": "The slab has 6 atomic layers, and was built at the bulk's r²SCAN+rVV10 lattice constants. Its lowest two layers are held, as is the underside's ending of H. The top's reconstruction and cover were chosen, and weren't tested against others. For this record DFT relaxed all but the 48 held atoms of the slab's 112 (Ga₄₈N₄₈H₁₆), in a periodic cell of 12.71 by 10.35 Å at 90° (1.32 nm²) that is 22.5 Å high.", "dft": "Plane-wave PAW DFT in our DFT code, with a cutoff of 510 eV (around which the plane waves fade out), a 2×2 mesh of k-points shifted from Γ by 0.5 and 0.5 of a step, Gaussian smearing of 0.02 eV and a dipole correction. Each gas is one molecule in a box, at the same cutoff. Structures were converged on r²SCAN+rVV10's own forces, to 0.03 eV/Å unless a doubt says otherwise, by our optimiser, in which a learned potential only chooses the next point. Each energy is then a single point with a search for lower electronic states, magnetic ones included. The values in HSE06-D3(BJ), rev-vdW-DF2, RPBE and ωB97M-V are such single points on r²SCAN+rVV10's structures, and not those methods' own minima or saddles. RPBE has no dispersion term, so can put a state that dispersion binds, as it does a large adsorbed molecule, far too high. The values on a finer k-mesh are single points on the same structures. VASP 6.6.1 repeated r²SCAN+rVV10's single points, with its own PAW datasets and a cutoff of 600 eV.", "search": "Paths were searched with the potential PET-MAD (PET-MAD-S 1.6, learned from r²SCAN without spin), with D3(BJ) added. From 2 choices of reacting atoms it relaxed 100 poses with the bonds half made, tried to climb from 10 of them to saddles, and drove the bonds from 10 other starts, and found 13 paths, repeats included. The choices were of these sorts: NH₂ goes to the Ga atom and H to the N atom; NH₂ goes to the N atom and H to the Ga atom. 2 of the lowest paths were then tried in DFT. The record gives one that runs downhill from the gas if there is one, and otherwise the lowest, preferring those without side reactions. Each saddle has a negative curvature in DFT, and was followed down on both sides. A lower path, or another reaction altogether, may exist. Any barrier between the gas and the path's start wasn't searched for in DFT.", "zero_point_terms": "They are harmonic, from the vibrations of 10 atoms at and around the reacting bonds, with all the others held. Each is for r²SCAN+rVV10's own states, and needn't suit a method whose value is between others.", "warnings": "The optimiser's points go through the program's interface for dynamics, which can warn of a trajectory's energy whenever the search jumps to an unrelated structure. A real change of electronic state at a given structure shows against its single point, and is then listed as a doubt."}, "known_errors": ["This sort of step missed our check against measurements. Against 3 measured activation energies of hydrides' and HCl's sticking on Si(001) and Ge(001), with zero-point terms added and the lowest of our mechanisms for each, r²SCAN+rVV10 was off by 0.33 eV on average (98% of their mean size), and too low in each. On the same structures the error was 0.26 eV (77%) in HSE06-D3(BJ), 0.21 eV (62%) in rev-vdW-DF2, 0.19 eV (57%) in RPBE. An apparent activation energy of sticking is only a rough measure of the saddle's energy from the gas.", "In 94 random steps of this kind, a second search with two to four times the tries found a path more than 0.1 eV lower, or one with no barrier, in 6, where barriers averaged 1.0 eV. Six slower ones hadn't ended, and neither search can find a mechanism that wasn't among its routes.", "On our structures, mostly of non-metals, VASP's single points repeated 133 of r²SCAN+rVV10's barriers to 0.008 eV on average (1% of their mean size), and 159 reaction energies to 0.012 eV (1%). A finer k-mesh moved such values by under 0.01 eV on average (under 1%), and by 0.17 eV at most.", "Energies are electronic ones, extrapolated to no smearing, with no zero-point, thermal or entropy terms and no spin–orbit coupling. They hold for this slab and coverage, and the slab's size wasn't varied for this case."], "doubts": ["Some of these results are doubtful; see the notes after them."], "reacting_bonds": {"site_and_mechanism": "NH₂ goes to the Ga atom and H to the N atom", "bonds_to_form": ["N113–Ga2", "H114–N6"], "bonds_to_break": ["N113–H114"]}, "outcome": "One saddle was found on the path.", "values": [{"quantity": "barrier", "definition": "The energy of the saddle less that of the adsorbed complex. The path itself starts 0.13 eV above the latter, and no barrier between those two was calculated.", "eV": {"r²SCAN+rVV10": 0.85, "HSE06-D3(BJ)": 0.84, "rev-vdW-DF2": 0.83, "RPBE": 0.81, "ωB97M-V": 0.93, "r²SCAN+rVV10 on a finer k-mesh": 0.85, "r²SCAN+rVV10 in VASP": 0.85}, "agreement": "The slab's 4 methods with dispersion span 0.10 eV, or 12% of r²SCAN+rVV10's value.", "zero_point_term_to_add_eV": {"r²SCAN+rVV10": -0.14}}, {"quantity": "saddle's energy from the gas", "definition": "The energy of the saddle less that of the reactants apart. It's negative where the saddle lies below the gas's level.", "eV": {"r²SCAN+rVV10": -0.81, "HSE06-D3(BJ)": -0.8, "rev-vdW-DF2": -0.68, "RPBE": -0.24, "ωB97M-V": -0.69, "r²SCAN+rVV10 on a finer k-mesh": -0.81, "r²SCAN+rVV10 in VASP": -0.81}, "agreement": "The slab's 4 methods with dispersion agree on the sign, and span 0.13 eV, or 16% of r²SCAN+rVV10's value. RPBE, without dispersion, has the same sign as r²SCAN+rVV10.", "zero_point_term_to_add_eV": {"r²SCAN+rVV10": -0.02}}, {"quantity": "reverse barrier", "definition": "The energy of the saddle less that of the path's end.", "eV": {"r²SCAN+rVV10": 1.16, "HSE06-D3(BJ)": 1.2, "rev-vdW-DF2": 1.09, "RPBE": 1.13, "ωB97M-V": 1.33, "r²SCAN+rVV10 on a finer k-mesh": 1.16, "r²SCAN+rVV10 in VASP": 1.16}, "agreement": "The slab's 4 methods with dispersion span 0.24 eV, or 21% of r²SCAN+rVV10's value.", "zero_point_term_to_add_eV": {"r²SCAN+rVV10": -0.09}}, {"quantity": "adsorption energy", "definition": "The energy of the adsorbed complex less that of the reactants apart. It's negative where the gas binds, before it reacts. Only places near the reacting sites were searched.", "eV": {"r²SCAN+rVV10": -1.67, "HSE06-D3(BJ)": -1.64, "rev-vdW-DF2": -1.51, "RPBE": -1.04, "ωB97M-V": -1.62, "r²SCAN+rVV10 on a finer k-mesh": -1.67, "r²SCAN+rVV10 in VASP": -1.66}, "agreement": "The slab's 4 methods with dispersion agree on the sign, and span 0.16 eV, or 10% of r²SCAN+rVV10's value. RPBE, without dispersion, has the same sign as r²SCAN+rVV10.", "zero_point_term_to_add_eV": {"r²SCAN+rVV10": 0.12}}, {"quantity": "reaction energy", "definition": "The energy of the path's end less that of the reactants apart. It's negative where the step releases energy. The product is the minimum in which this path ends, and may not be the lowest.", "eV": {"r²SCAN+rVV10": -1.98, "HSE06-D3(BJ)": -2.01, "rev-vdW-DF2": -1.76, "RPBE": -1.37, "ωB97M-V": -2.02, "r²SCAN+rVV10 on a finer k-mesh": -1.98, "r²SCAN+rVV10 in VASP": -1.96}, "agreement": "The slab's 4 methods with dispersion agree on the sign, and span 0.26 eV, or 13% of r²SCAN+rVV10's value. RPBE, without dispersion, has the same sign as r²SCAN+rVV10.", "zero_point_term_to_add_eV": {"r²SCAN+rVV10": 0.07}}, {"quantity": "reaction energy to the lowest product found", "definition": "The same equation's energy, to the lowest product found, which DFT relaxed from a like state that this or another case had reached on the same face. This case's series take this value. In it Ga2 is bonded to N23, N6, N22 and N113; N6 is bonded to H114, Ga26, Ga2 and Ga27; N113 is bonded to H115, H116, Ga2 and Ga3; H114 is bonded to N6.", "eV": {"r²SCAN+rVV10": -2.19, "HSE06-D3(BJ)": -2.16, "rev-vdW-DF2": -2.03, "RPBE": -1.57, "ωB97M-V": -2.2, "r²SCAN+rVV10 on a finer k-mesh": -2.19, "r²SCAN+rVV10 in VASP": -2.19}, "agreement": "The slab's 4 methods with dispersion agree on the sign, and span 0.17 eV, or 8% of r²SCAN+rVV10's value. RPBE, without dispersion, has the same sign as r²SCAN+rVV10."}], "rate_constants": {"about": "log₁₀ of rates in s⁻¹ over one saddle at one site, by harmonic transition-state theory. Each takes its method's energies, and r²SCAN+rVV10's quantum vibrations of the atoms that the zero-point terms cover, with those under 50 cm⁻¹ raised to that. The spread is that of the methods with dispersion. It isn't the whole error, since tunnelling, other paths, anharmonic motion and the other atoms' entropy are left out. None is given where a barrier is too low for the theory, or from a molecule that the method binds by under 3kT. They haven't been checked against measurements, and aren't rates of growth or etching.", "tables": [{"of": "From the adsorbed complex over the saddle. The molecule can desorb instead, so this doesn't rank gases by how readily they react.", "rates": [{"celsius": 700, "log10_per_second": {"r²SCAN+rVV10": 9.4, "HSE06-D3(BJ)": 9.5, "rev-vdW-DF2": 9.5, "RPBE": 9.6, "ωB97M-V": 9.0}, "spread_in_decades": 0.5}, {"celsius": 900, "log10_per_second": {"r²SCAN+rVV10": 10.1, "HSE06-D3(BJ)": 10.1, "rev-vdW-DF2": 10.1, "RPBE": 10.3, "ωB97M-V": 9.7}, "spread_in_decades": 0.4}, {"celsius": 1100, "log10_per_second": {"r²SCAN+rVV10": 10.6, "HSE06-D3(BJ)": 10.6, "rev-vdW-DF2": 10.6, "RPBE": 10.7, "ωB97M-V": 10.3}, "spread_in_decades": 0.3}]}, {"of": "Backwards from the path's end over the saddle.", "rates": [{"celsius": 700, "log10_per_second": {"r²SCAN+rVV10": 6.6, "HSE06-D3(BJ)": 6.4, "rev-vdW-DF2": 7.0, "RPBE": 6.8, "ωB97M-V": 5.8}, "spread_in_decades": 1.2}, {"celsius": 900, "log10_per_second": {"r²SCAN+rVV10": 7.6, "HSE06-D3(BJ)": 7.4, "rev-vdW-DF2": 7.9, "RPBE": 7.7, "ωB97M-V": 6.9}, "spread_in_decades": 1.0}, {"celsius": 1100, "log10_per_second": {"r²SCAN+rVV10": 8.3, "HSE06-D3(BJ)": 8.1, "rev-vdW-DF2": 8.6, "RPBE": 8.4, "ωB97M-V": 7.7}, "spread_in_decades": 0.9}]}]}, "states": {"about": "All of these are r²SCAN+rVV10's, unless a key names another method. An atom's number is its place in the cell, and a bonded neighbour is any atom within about 1.3 times the sum of the covalent radii, which at a saddle can be a mere contact. Energies count from the surface before the step, with any arriving gas far away. An imaginary wavenumber is from DFT's curvature along a direction that the optimiser's model gave, so its size is a lower limit. Stiff vibrations are the harmonic ones above 1300 cm⁻¹, of the atoms around the reacting bonds alone. A slab's gap and edges are those of the whole thin slab at its k-points, surface states and underside included, so they aren't the material's own. Those points omit Γ, so they can overstate even the slab's gap, and serve only to compare states. Where a molecule has no bound empty level, its LUMO is a state of its box. The dipole is the whole cell's, and is positive where its positive end is on top.", "in_order": [{"state": "the surface before the step", "is": "a minimum", "bonded_neighbours_Å": {"Ga2": "N6 1.81, N22 1.90, N23 1.90", "N6": "Ga2 1.81, Ga26 1.88, Ga27 1.88"}, "bader_charges_e": {"Ga2": 1.55, "N6": -1.59}, "gap_eV": {"r²SCAN+rVV10": 2.66, "HSE06-D3(BJ)": 3.49}, "band_edges_from_the_vacuum_eV": {"r²SCAN+rVV10": {"highest_filled": -5.93, "lowest_empty": -3.26}, "HSE06-D3(BJ)": {"highest_filled": -6.32, "lowest_empty": -2.84}}, "dipole_e_Å": 0.14}, {"state": "the arriving gas", "is": "a molecule of NH₃", "lengths_Å": {"N113–H114": 1.01}, "stiff_vibrations_per_cm": [1670, 1671, 3473, 3592, 3595], "bonded_neighbours_Å": {"N113": "H114 1.01, H115 1.01, H116 1.01", "H114": "N113 1.01"}, "bader_charges_e": {"N113": -1.05, "H114": 0.35}, "homo_lumo_gap_eV": {"r²SCAN+rVV10": 6.23, "HSE06-D3(BJ)": 6.76}}, {"state": "the adsorbed complex", "is": "a minimum off the path, the lowest that was found with the gas whole, which may lie at another site", "energy_eV": -1.67, "lengths_Å": {"N113–H114": 1.05, "N113–Ga2": 2.05, "H114–N14": 1.88}, "stiff_vibrations_per_cm": [1622, 1664, 2886, 3495, 3568], "bonded_neighbours_Å": {"Ga2": "N6 1.84, N22 1.95, N23 1.95, N113 2.05", "N14": "Ga10 1.82, Ga18 1.91, Ga19 1.91", "N113": "H116 1.01, H115 1.01, H114 1.05, Ga2 2.05", "H114": "N113 1.05"}, "bader_charges_e": {"Ga2": 1.67, "N14": -1.61, "N113": -1.19, "H114": 0.49, "sum over the atoms from the gas": 0.11}, "gap_eV": {"r²SCAN+rVV10": 2.5, "HSE06-D3(BJ)": 3.34}, "dipole_e_Å": 0.64}, {"state": "the path's start", "is": "a minimum", "energy_eV": -1.53, "lengths_Å": {"N113–Ga2": 2.07, "H114–N6": 3.27, "N113–H114": 1.01}}, {"state": "the saddle", "is": "a saddle", "energy_eV": -0.81, "lengths_Å": {"N113–Ga2": 1.98, "H114–N6": 1.39, "N113–H114": 1.27}, "angles_deg": {"H114–N113–Ga2": 72, "N113–H114–N6": 137}, "imaginary_wavenumber_per_cm": 1379, "stiff_vibrations_per_cm": [1516, 1520, 1725, 3489, 3586], "bonded_neighbours_Å": {"Ga2": "N22 1.92, N23 1.92, N6 1.93, N113 1.98, H114 1.99", "N6": "Ga26 1.88, Ga27 1.88, Ga2 1.93", "N113": "H116 1.01, H115 1.01, H114 1.27, Ga2 1.98", "H114": "N113 1.27, Ga2 1.99"}, "bader_charges_e": {"Ga2": 1.68, "N6": -1.64, "N113": -1.25, "H114": 0.5, "sum over the atoms from the gas": 0.01}, "gap_eV": {"r²SCAN+rVV10": 2.7, "HSE06-D3(BJ)": 3.52}, "dipole_e_Å": 0.46}, {"state": "the path's end", "is": "a minimum", "energy_eV": -1.98, "lengths_Å": {"N113–Ga2": 1.86, "H114–N6": 1.02, "N113–H114": 2.77}, "stiff_vibrations_per_cm": [1580, 3439, 3483, 3552], "bonded_neighbours_Å": {"Ga2": "N113 1.86, N22 1.96, N23 1.96, N6 1.97", "N6": "H114 1.02, Ga27 1.93, Ga26 1.93, Ga2 1.97", "N113": "H115 1.02, H116 1.02, Ga2 1.86", "H114": "N6 1.02"}, "bader_charges_e": {"Ga2": 1.7, "N6": -1.5, "N113": -1.27, "H114": 0.38, "sum over the atoms from the gas": -0.19}, "gap_eV": {"r²SCAN+rVV10": 2.51, "HSE06-D3(BJ)": 3.42}, "dipole_e_Å": 0.11}]}, "structures": {"about": "Positions in Å of the reacting groups and the atoms that hold them, with the vacuum along +z. The slab is periodic in its plane, so two bonded atoms may be printed a cell apart. The minima and saddles are r²SCAN+rVV10's.", "the path's start": "Ga2 4.76 2.67 13.83; N6 4.77 4.51 13.92; N22 3.18 1.91 12.99; N23 6.35 1.91 12.99; Ga26 3.20 5.12 13.09; Ga27 6.33 5.12 13.09; N113 4.76 1.76 15.68; H114 4.79 2.43 16.44; H115 5.55 1.12 15.76; H116 3.94 1.16 15.78", "the saddle": "Ga2 4.77 2.60 13.82; N6 4.77 4.53 13.89; N22 3.18 1.90 12.99; N23 6.35 1.90 12.99; Ga26 3.18 5.13 13.07; Ga27 6.35 5.13 13.07; N113 4.77 2.90 15.77; H114 4.77 4.04 15.19; H115 5.59 2.66 16.31; H116 3.95 2.66 16.32", "the path's end": "Ga2 4.77 2.52 14.00; N6 4.77 4.49 13.85; N22 3.19 1.92 13.00; N23 6.34 1.92 13.00; Ga26 3.14 5.12 13.03; Ga27 6.39 5.12 13.03; N113 4.76 2.17 15.83; H114 4.77 4.75 14.84; H115 5.57 1.61 16.11; H116 3.97 1.60 16.10"}, "notes_on_the_results": {"doubts": ["DFT gives the path's end an imaginary vibration, of 219i cm⁻¹, so it may be no true minimum."]}, "run_times": ["relaxations with the learned potential PET-MAD and D3(BJ) (112 atoms): 22 s on 8 vCPUs (Intel Xeon).", "search for the step's paths with the learned potential PET-MAD and D3(BJ) (116 atoms): 1,702 s on 16 vCPUs (Intel Xeon).", "r²SCAN+rVV10 relaxation in our DFT code, with the learned potential PET-MAD choosing the steps, 6 runs (112 to 116 atoms): 84 to 197 s each on 16 vCPUs (AMD EPYC, Intel Xeon).", "r²SCAN+rVV10 single point in our DFT code, with a search for lower electronic states, 9 runs (112 to 116 atoms): 106 to 284 s each on 16 vCPUs (AMD EPYC, AMD EPYC 9755).", "r²SCAN+rVV10 relaxation of a molecule in our DFT code, with the learned potential PET-MAD choosing the steps (4 atoms): 12 s on 8 vCPUs (AMD EPYC).", "r²SCAN+rVV10 single point of a molecule in our DFT code, with a search for lower electronic states, 2 runs (4 atoms): 13 to 22 s each on 8 vCPUs (AMD EPYC, Intel Xeon).", "r²SCAN+rVV10 search for saddles and their ends in our DFT code, with the learned potential PET-MAD choosing the steps (116 atoms): 813 s on 16 vCPUs (AMD EPYC).", "search for the lowest product with the learned potential PET-MAD and D3(BJ) (116 atoms): 233 s on 16 vCPUs (Intel Xeon).", "rev-vdW-DF2 single point in our DFT code, with a search for lower electronic states, 2 runs (112 to 116 atoms): 78 to 102 s each on 16 vCPUs (AMD EPYC).", "RPBE single point in our DFT code, with a search for lower electronic states, 2 runs (112 to 116 atoms): 77 to 153 s each on 16 vCPUs (AMD EPYC, Intel Xeon).", "HSE06-D3(BJ) single point in our DFT code, with a search for lower electronic states, 2 runs (112 to 116 atoms): 23 s each on one H100.", "ωB97M-V single point in our DFT code, with a search for lower electronic states, 2 runs (112 to 116 atoms): 54 to 55 s each on one H100.", "r²SCAN+rVV10 single point in our DFT code, with a search for lower electronic states, 2 runs (112 to 116 atoms): 192 to 222 s each on 32 vCPUs (AMD EPYC).", "rev-vdW-DF2 single point of a molecule in our DFT code, with a search for lower electronic states (4 atoms): 10 s on 8 vCPUs (AMD EPYC).", "RPBE single point of a molecule in our DFT code, with a search for lower electronic states (4 atoms): 6 s on 8 vCPUs (AMD EPYC).", "HSE06-D3(BJ) single point of a molecule in our DFT code, with a search for lower electronic states (4 atoms): 11 s on 8 vCPUs (AMD EPYC).", "ωB97M-V single point of a molecule in our DFT code, with a search for lower electronic states (4 atoms): 32 s on 8 vCPUs (AMD EPYC).", "rev-vdW-DF2 single points on 3 structures in our DFT code, with a search for lower electronic states (116 atoms): 224 s on 16 vCPUs (AMD EPYC).", "RPBE single points on 3 structures in our DFT code, with a search for lower electronic states (116 atoms): 194 s on 16 vCPUs (AMD EPYC).", "HSE06-D3(BJ) single points on 3 structures in our DFT code, with a search for lower electronic states (116 atoms): 65 s on one H200.", "ωB97M-V single points on 3 structures in our DFT code, with a search for lower electronic states (116 atoms): 161 s on one H200.", "r²SCAN+rVV10 single points on 3 structures in our DFT code, with a search for lower electronic states (116 atoms): 599 s on 32 vCPUs (AMD EPYC).", "r²SCAN+rVV10 force constants by finite differences in our DFT code, 4 runs (112 to 116 atoms): 562 to 1,262 s each on 16 vCPUs (AMD EPYC, Intel Xeon).", "r²SCAN+rVV10 force constants by finite differences in our DFT code (4 atoms): 40 s on 8 vCPUs (AMD EPYC)."]}